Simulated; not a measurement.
{"title": "The residual resistivity of TiC (rock salt) with O on sites of C, 12.0 for each 100 of all its sites, which is 24% of its C sites", "composition, at.%": {"Ti": 50.0, "C": 38.0, "O": 12.0}, "the perfect crystal": "TiC (rock salt), Fm-3m (225)", "series": ["The residual resistivity of TiC (rock salt) with O on sites of C", "The residual resistivity of TiC (rock salt) with defects, about 12 for each 100 of all the crystal's sites", "The residual resistivity of carbides with O on sites of C, about 12 for each 100 of all the crystal's sites"], "method": "The Kubo–Greenwood formula, summed by our own script on the levels and velocities of plane-wave PAW DFT in VASP 6.6.1, in r²SCAN, PBEsol and LDA, all on structures that PBEsol relaxed at 520 eV on 2×2×2 k-points. Each method has one self-consistent run on each cell, on 8 other inequivalent k-points, at 400 eV, with a Gaussian smearing of 0.1 eV and the PBE PAW datasets C, O and Ti_pv. The runs have no spin, and no moments were tried. A periodic cell conducts perfectly by itself, so each one's conductivity, as a mean over directions, was summed with an added scattering rate η of 0.1 to 0.5 eV (a Lorentzian's half width), and fitted to 1/(ρ + aη) + cη. The result is the cells' mean ρ, and the extrapolation is our own. The atoms are at rest, so it leaves out phonons, as well as grain boundaries, surfaces, spin–orbit coupling and localisation beyond the cell.", "structures found by": "Three supercells of different shapes each had 104 Ti and 104 C sites. In each, 25 random C atoms were replaced by O. Each cell was shaken and relaxed on the learned potential PET-MAD, and PBEsol then relaxed its atoms and its cell. The disorder is frozen in, and wasn't annealed. We didn't calculate whether the crystal would hold so much, or would hold it in this form, so a real film may instead have other defects, clusters or a second phase.", "our tests": "We compared about 680 of our results with about 3 defects for each 100 sites, in PBEsol, with the dilute limit by another method and program, which they needn't match exactly. In hosts with ample carriers, about 530 defects with no spin gave a median of 0.99 times that limit, with four fifths between 0.78 and 1.22 times, and all between 0.3 and 2.5. Another 70 weak scatterers, whose limit is under 5 µΩ·cm, gave 0.8 to 2.3 times, and 34 that were run with spin 0.2 to 1.9. In semimetals and other hosts with few carriers, 46 gave 0.1 to 3.3 times. That leaves out the cases that we call unresolved and ten whose guests lay in another place, and no larger amount was compared. The functionals share these errors, so their spread is no bound on them.", "lab check": "This method narrowly passed its lab check on crystals. r²SCAN (or PBEsol, for three with moments) was off by a factor of 1.32 on average, where our limit for passing is 1.35, against the measured residual resistivities of 21 crystals with 2 to 26% of vacancies or solutes. It gave 0.6 to 1.3 times the measured value, but 3.5 times for one nitride whose perfect crystal is unstable. It put in the right order all ten pairs that differ only in amount, and whose measured values differ by over 20%. None had interstitials or exchanged atoms, and none was of NiAl, TiN, Ru, Mo, Rh or Ir.", "doubts": ["Some of these results are doubtful; see the notes after them."], "results": {"r²SCAN": {"the residual resistivity, in µΩ·cm": 57.9, "the same from each cell alone, µΩ·cm": [58.3, 65.6, 49.7], "the same from η of 0.2 to 0.6 eV, µΩ·cm": 63.6, "the same for the perfect crystal, which should give zero, µΩ·cm": 3.3, "states at the Fermi level, per eV and atom": 0.31, "the perfect crystal's states there": 0.14}, "PBEsol": {"the residual resistivity, in µΩ·cm": 57.4, "the same from each cell alone, µΩ·cm": [58.2, 62.6, 51.6], "the same from η of 0.2 to 0.6 eV, µΩ·cm": 63.4, "the same for the perfect crystal, which should give zero, µΩ·cm": 7.7, "states at the Fermi level, per eV and atom": 0.32, "the perfect crystal's states there": 0.15}, "LDA": {"the residual resistivity, in µΩ·cm": 57.6, "the same from each cell alone, µΩ·cm": [58.0, 62.5, 52.2], "the same from η of 0.2 to 0.6 eV, µΩ·cm": 63.5, "the same for the perfect crystal, which should give zero, µΩ·cm": 8.7, "states at the Fermi level, per eV and atom": 0.33, "the perfect crystal's states there": 0.15}}, "the methods' range, as % of their mean": 1, "the resistivity over the number of defects for each 100 of all the sites, µΩ·cm": {"r²SCAN": 4.8, "PBEsol": 4.8, "LDA": 4.8}, "each element's rough share of the states at the Fermi level within the atoms' spheres, in r²SCAN, %": {"Ti": 88, "C": 8, "O": 4}, "the relaxed cells, in PBEsol": {"density, g/cm³": 5.12, "the perfect crystal's density, g/cm³": 5.01, "swelling over the perfect crystal with as many sites, % by volume (unsure by 0.5 points or more)": -0.5, "the largest principal strain of any cell against the perfect crystal, at equal volumes, % (unsure by up to 2 points)": 0.1, "rms move of the atoms from their sites, Å": 0.05, "shortest and typical distance from an atom of the first element to the nearest of the second, Å": {"O–O": [2.86, 2.96], "O–C": [2.94, 2.99], "O–Ti": [2.06, 2.12], "C–C": [2.98, 3.01], "C–Ti": [1.99, 2.07], "Ti–Ti": [2.86, 2.95]}}, "the first cell": {"vectors, Å": [[6.437, -8.578, 6.441], [-10.721, -6.429, -0.002], [4.288, -6.433, -10.731]], "atoms, Å": [["C", -2.14, -17.14, -4.31], ["C", -2.14, -8.59, -8.59], ["C", 6.46, -15.01, -2.16], ["C", 2.14, -10.71, -6.43], ["C", 4.29, -8.57, -6.42], ["C", -4.28, -12.87, -6.44], ["C", 2.13, -12.86, -4.28], ["C", 4.29, -10.71, -4.27], ["C", -4.29, -15.01, -4.29], ["C", 2.12, -15.01, -2.15], ["C", 4.3, -12.85, -2.12], ["C", -4.3, -8.58, -6.43], ["C", 4.29, -15.0, 0.02], ["C", 6.44, -12.84, 0.0], ["C", -2.14, -10.73, -6.45], ["C", 0.0, -8.58, -6.44], ["C", 2.16, -6.42, -6.45], ["C", -6.45, -10.7, -6.44], ["C", -2.14, -12.87, -4.29], ["C", 0.01, -10.7, -4.28], ["C", -4.3, -10.72, -4.28], ["C", 2.14, -10.72, -2.14], ["C", 4.29, -8.58, -2.14], ["C", -4.29, -12.87, -2.15], ["C", 0.0, -15.02, -0.03], ["C", 2.16, -12.85, 0.01], ["C", -4.28, -15.04, 0.0], ["C", -4.27, -6.43, -4.28], ["C", -2.15, -15.03, 2.13], ["C", 0.0, -6.44, -4.28], ["C", 2.15, -4.28, -4.29], ["C", -6.44, -8.59, -4.3], ["C", -2.14, -10.73, -2.16], ["C", 2.14, -6.44, -2.16], ["C", -2.13, -12.89, -0.02], ["C", 0.02, -10.72, -0.02], ["C", 2.14, -8.6, -0.01], ["C", 4.29, -6.44, -0.01], ["C", -4.3, -10.7, 0.0], ["C", 0.02, -12.86, 2.14], ["C", 4.29, -8.6, 2.16], ["C", -4.29, -12.86, 2.15], ["C", -6.43, -6.44, -2.13], ["C", 2.17, -12.86, 4.3], ["C", 4.3, -10.72, 4.29], ["C", -4.28, -15.02, 4.31], ["C", -4.28, -8.58, -2.12], ["C", -2.14, -6.44, -2.15], ["C", -8.58, -8.59, -2.16], ["C", -2.16, -8.57, -0.01], ["C", -0.01, -6.43, -0.02], ["C", 2.14, -4.29, -0.03], ["C", -6.43, -8.57, 0.02], ["C", -2.14, -10.71, 2.14], ["C", 0.01, -8.59, 2.14], ["C", 2.15, -6.44, 2.15], ["C", -6.43, -10.69, 2.14], ["C", -2.14, -12.87, 4.3], ["C", 0.02, -10.72, 4.29], ["C", 2.16, -8.59, 4.32], ["C", 4.29, -6.43, 4.3], ["C", 0.0, -17.12, -6.44], ["C", -6.42, -4.3, 0.01], ["C", -0.01, -19.29, -4.28], ["C", -2.16, -4.28, -0.01], ["C", -0.01, -2.14, -0.02], ["C", -2.17, -6.43, 2.15], ["C", -0.01, -4.29, 2.13], ["C", -4.27, -14.99, -8.59], ["C", 2.13, -15.01, -6.43], ["C", 4.29, -12.86, -6.44], ["C", 6.44, -10.71, -6.43], ["C", 2.14, -17.15, -4.28], ["C", 4.3, -15.01, -4.28], ["C", 6.45, -12.88, -4.28], ["C", 2.12, -8.56, -8.59], ["C", 4.29, -6.42, -8.59], ["C", -4.29, -10.73, -8.6], ["C", 0.0, -12.87, -6.44], ["O", 8.58, -12.78, -2.13], ["O", -0.08, -17.08, -2.15], ["O", -0.02, -15.01, -4.3], ["O", 6.51, -10.72, -2.1], ["O", -2.1, -15.07, -2.19], ["O", -2.18, -17.15, -0.07], ["O", 2.11, -8.56, -4.28], ["O", 4.27, -6.44, -4.27], ["O", -0.01, -12.91, -2.16], ["O", 4.34, -10.74, 0.04], ["O", 4.31, -12.83, 2.15], ["O", 6.38, -10.76, 2.14], ["O", -2.1, -8.56, -4.28], ["O", 0.0, -8.58, -2.17], ["O", -6.47, -10.74, -2.16], ["O", 2.23, -10.74, 2.16], ["O", 0.01, -4.31, -2.19], ["O", 6.45, -17.18, -4.3], ["O", 8.61, -15.0, -4.27], ["O", -4.36, -6.4, 0.06], ["O", -8.55, -6.43, 0.01], ["O", -4.32, -8.49, 2.17], ["O", -2.12, -14.99, -6.44], ["O", -2.11, -12.89, -8.59], ["O", -0.01, -10.78, -8.62], ["Ti", 6.41, -12.87, -6.45], ["Ti", 2.15, -19.25, -4.3], ["Ti", 4.25, -17.15, -4.29], ["Ti", 6.36, -14.94, -4.29], ["Ti", 8.58, -12.82, -4.37], ["Ti", 0.11, -12.85, -8.45], ["Ti", 2.19, -10.7, -8.59], ["Ti", 4.3, -8.56, -8.59], ["Ti", -2.14, -17.19, -6.45], ["Ti", 0.11, -15.0, -6.44], ["Ti", 2.18, -12.85, -6.42], ["Ti", 4.28, -10.72, -6.44], ["Ti", 0.03, -17.2, -4.37], ["Ti", 2.2, -15.01, -4.3], ["Ti", 4.29, -12.86, -4.3], ["Ti", 6.42, -10.74, -4.36], ["Ti", 0.07, -19.34, -2.14], ["Ti", 2.19, -17.14, -2.14], ["Ti", 4.28, -15.02, -2.14], ["Ti", 6.37, -12.93, -2.13], ["Ti", -4.32, -12.86, -8.5], ["Ti", -2.21, -10.67, -8.59], ["Ti", -0.01, -8.51, -8.53], ["Ti", 2.15, -6.49, -8.54], ["Ti", -4.34, -15.01, -6.45], ["Ti", -2.16, -12.8, -6.39], ["Ti", 0.01, -10.71, -6.39], ["Ti", 2.16, -8.58, -6.48], ["Ti", 4.29, -6.44, -6.47], ["Ti", -2.24, -15.01, -4.32], ["Ti", 0.0, -12.83, -4.35], ["Ti", 2.14, -10.77, -4.29], ["Ti", 4.35, -8.63, -4.3], ["Ti", -2.15, -17.14, -2.32], ["Ti", 0.12, -14.98, -2.03], ["Ti", 2.2, -12.88, -2.15], ["Ti", 4.24, -10.72, -2.2], ["Ti", 0.07, -17.15, 0.06], ["Ti", 2.17, -15.01, 0.04], ["Ti", 4.29, -12.93, -0.04], ["Ti", 6.44, -10.73, 0.01], ["Ti", -4.29, -10.7, -6.42], ["Ti", -2.16, -8.58, -6.48], ["Ti", -0.01, -6.44, -6.44], ["Ti", 2.15, -4.34, -6.4], ["Ti", -4.27, -12.85, -4.31], ["Ti", -2.14, -10.75, -4.29], ["Ti", 0.0, -8.56, -4.4], ["Ti", 2.09, -6.39, -4.29], ["Ti", -4.34, -14.95, -2.13], ["Ti", -2.2, -12.82, -2.17], ["Ti", 0.0, -10.7, -2.18], ["Ti", 2.22, -8.56, -2.08], ["Ti", 4.29, -6.47, -2.08], ["Ti", -2.15, -14.95, 0.07], ["Ti", 0.0, -12.87, 0.07], ["Ti", 2.08, -10.73, -0.05], ["Ti", 4.3, -8.53, 0.03], ["Ti", -2.09, -17.18, 2.2], ["Ti", 0.0, -15.02, 2.15], ["Ti", 2.09, -12.92, 2.15], ["Ti", 4.31, -10.61, 2.25], ["Ti", -6.43, -10.68, -4.36], ["Ti", -4.32, -8.58, -4.28], ["Ti", -2.12, -6.45, -4.29], ["Ti", 0.06, -4.36, -4.38], ["Ti", -4.26, -10.75, -2.16], ["Ti", -2.2, -8.58, -2.07], ["Ti", 0.0, -6.45, -2.16], ["Ti", 2.15, -4.31, -2.16], ["Ti", -4.28, -12.85, 0.01], ["Ti", -2.13, -10.73, 0.0], ["Ti", 0.0, -8.58, 0.06], ["Ti", 2.12, -6.42, 0.0], ["Ti", -4.28, -14.93, 2.14], ["Ti", -2.13, -12.86, 2.16], ["Ti", -0.05, -10.73, 2.16], ["Ti", 2.13, -8.52, 2.14], ["Ti", 4.28, -6.43, 2.16], ["Ti", -2.14, -15.0, 4.23], ["Ti", 0.0, -12.86, 4.28], ["Ti", 2.13, -10.71, 4.3], ["Ti", 4.28, -8.55, 4.27], ["Ti", -6.42, -8.54, -2.15], ["Ti", -4.28, -6.43, -2.22], ["Ti", -2.2, -4.29, -2.1], ["Ti", 0.0, -2.06, -2.09], ["Ti", -6.43, -10.75, 0.05], ["Ti", -4.3, -8.66, -0.05], ["Ti", -2.09, -6.42, 0.0], ["Ti", 0.01, -4.29, 0.07], ["Ti", -4.27, -10.78, 2.16], ["Ti", -2.1, -8.58, 2.14], ["Ti", 0.01, -6.42, 2.16], ["Ti", 2.13, -4.31, 2.16], ["Ti", -4.26, -12.88, 4.29], ["Ti", -2.13, -10.72, 4.29], ["Ti", 0.01, -8.58, 4.29], ["Ti", -8.59, -8.64, -0.03], ["Ti", -6.46, -6.41, -0.1], ["Ti", -4.32, -4.3, -0.08], ["Ti", -2.08, -2.2, 0.0], ["Ti", 0.03, -21.41, -4.28], ["Ti", -6.53, -8.64, 2.08]]}, "notes_on_the_results": {"doubts": ["The perfect crystal should give zero, but gives 7.7 µΩ·cm in PBEsol and 8.7 µΩ·cm in LDA, as the fit can take low transitions between a crystal's own bands for scattering. This value may be too high by about as much."]}, "run_times": ["relaxations with the learned potential PET-MAD, and not DFT, 4 runs (208 atoms): 16 to 34 s each on 4 vCPUs (AMD EPYC, Intel Xeon).", "PBEsol relaxation, in VASP, 5 runs (208 atoms): 537 to 2,188 s each on 32 vCPUs (AMD EPYC).", "r²SCAN single point with optical matrix elements, in VASP, 6 runs (208 atoms): 1,675 to 2,560 s each on 32 vCPUs (AMD EPYC, Intel Xeon).", "PBEsol single point with optical matrix elements, in VASP, 6 runs (208 atoms): 1,288 to 3,286 s each on 32 vCPUs (AMD EPYC, Intel Xeon).", "LDA single point with optical matrix elements, in VASP, 6 runs (208 atoms): 1,264 to 2,138 s each on 32 vCPUs (AMD EPYC, Intel Xeon)."]}